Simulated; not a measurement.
{"material": "amorphous Zn₄₀Si₃₃B₂₇ oxide", "family": "silicate glasses and oxynitrides", "design": {"base": "Zn", "second": "B", "second_percent": 27, "third": "Si", "third_percent": 33, "fourth": null, "fourth_percent": 0, "nitrogen": 0}, "nominal_atomic_percent": {"B": 10.95, "O": 59.43, "Si": 13.39, "Zn": 16.23}, "method": "One cell of this glass, which learned potentials quenched from the melt and DFT then relaxed. One cell's values scatter about the glass's. Springs kept the hot anions from pairing. So fast a quench leaves more disorder than a real glass has, and the composition may really crystallise or unmix. VASP then calculated the cells in r²SCAN+rVV10 at one k-point, without spin. A cell counts as relaxed if no force is over 0.15 eV/Å. A learned potential proposes how the ions follow a strain or a field, and directions in which it slides are pinned. That can leave one cell's modulus a fifth too high. The moduli are Voigt's averages, an upper bound. Neighbours are counted within 1.32 times the cation's usual distance to its three nearest anions, and their means are over the cations. The mean bond length averages each kind of bond's median. The formation energy is from the elements' crystals and molecules, whose runs had their own cutoff and k-meshes, with no correction. The electrons' responses are plain r²SCAN's. The spectrum is of independent electrons on a finer mesh, with the empty bands raised by HSE06's shift. Tauc's line is fitted where α is 30,000 to 200,000 per cm, and no gap is given where it ends well below the cells' lowest transitions. The index is at 633 nm, from ε∞ in a finite field, with that spectrum's dispersion.", "check_against_measurements": {"summary": "Against measurements on dense films and bulk glasses of oxides and oxynitrides, this method's mean error, and its root-mean-square error in a change, were: density 1% low and 5% (45 cases); Young's modulus 18% low and 21% (29 cases); index 1% high and 3% (34 cases); dielectric constant κ 3% low and 37% (76 cases); Tauc gap 13% low and 23% (31 cases, and 1 with no value). Over amorphous materials of all sorts, they were 1% high and 2% for 50 bond lengths, and 1% high and 13% for 53 coordination numbers. No formation energy or thermal conductivity was compared.", "properties": {"density": {"bar": "met", "least_change_taken_as_resolved": "12%"}, "Young's modulus": {"bar": "missed, with an error in a change of 21% (23% among films), against a bar of 11% and 64% for predicting no change", "least_change_taken_as_resolved": "26%"}, "refractive index": {"bar": "missed, with an error in a change of 4.1% among films, against a bar of 3.5% and 19% for predicting no change", "least_change_taken_as_resolved": "7%"}, "dielectric constant κ": {"bar": "missed, with an error in a change of 37% (45% among films), against a bar of 15% and 90% for predicting no change", "least_change_taken_as_resolved": "57%"}, "Tauc gap": {"bar": "missed, with an error in a change of 23%, against a bar of 9% and 39% for predicting no change", "least_change_taken_as_resolved": "26%"}, "mean bond length": {"bar": "missed, with an error in a change of 2.7% among films, against a bar of 2% and 22% for predicting no change", "least_change_taken_as_resolved": "4%"}, "mean coordination number": {"bar": "missed, with an error in a change of 13% (15% among films), against a bar of 10% and 69% for predicting no change", "least_change_taken_as_resolved": "17%"}}}, "atoms_in_the_cell": {"B": 10, "O": 57, "Si": 13, "Zn": 16}, "density_g_per_cm3": 3.425, "youngs_modulus_gpa": 67.397, "mean_coordination": 3.872, "mean_bond_length_angstrom": 1.743, "formation_energy_ev_per_atom": -2.378, "bulk_modulus_gpa": 48.951, "shear_modulus_gpa": 26.523, "failures": [], "structure_from_the_learned_potential": {"cubic_cell_side_angstrom": 10.557, "positions_angstrom": {"B": [[1.707, 4.7, 2.861], [3.424, 3.929, 7.698], [9.424, 1.756, 2.288], [10.205, 4.711, 6.501], [6.643, 1.323, 9.416], [9.788, 3.095, 8.465], [2.789, 6.738, 3.807], [6.258, 2.377, 7.179], [6.729, 9.827, 3.282], [2.143, 9.906, 8.365]], "O": [[9.226, 5.718, 10.547], [2.907, 10.531, 5.573], [2.849, 7.26, 6.483], [5.632, 9.254, 10.185], [2.3, 1.546, 0.614], [4.151, 10.394, 1.402], [10.349, 4.053, 5.257], [8.938, 8.157, 7.973], [9.737, 0.451, 2.383], [1.77, 7.577, 3.922], [10.253, 1.998, 9.107], [3.555, 9.983, 8.555], [6.746, 9.933, 1.897], [6.801, 7.555, 5.864], [9.116, 7.022, 4.643], [5.967, 1.216, 0.065], [6.97, 3.411, 6.66], [2.146, 3.481, 2.43], [9.059, 2.246, 1.037], [2.278, 0.452, 3.068], [1.507, 0.417, 7.88], [6.542, 4.132, 0.593], [2.496, 5.316, 3.844], [1.643, 9.663, 0.91], [5.834, 10.319, 4.094], [1.706, 3.898, 10.369], [3.224, 2.606, 7.966], [4.081, 7.109, 3.63], [4.998, 4.9, 2.627], [4.311, 4.765, 8.236], [1.061, 1.792, 4.909], [6.749, 5.521, 8.277], [7.814, 9.053, 3.808], [7.685, 0.594, 9.069], [5.104, 5.308, 5.221], [5.595, 1.513, 6.391], [9.724, 9.262, 10.463], [5.329, 8.042, 7.942], [0.09, 9.279, 5.546], [0.491, 5.975, 6.435], [0.669, 5.342, 2.323], [2.619, 4.531, 6.686], [3.644, 2.249, 4.607], [6.723, 6.671, 3.44], [3.525, 7.712, 9.904], [9.51, 2.622, 3.362], [8.514, 3.574, 8.763], [6.072, 2.32, 8.58], [0.976, 7.35, 0.213], [4.18, 3.376, 0.756], [8.888, 5.242, 6.75], [0.068, 3.797, 7.632], [1.487, 8.738, 8.602], [1.782, 6.126, 8.657], [10.284, 8.344, 2.358], [9.317, 1.58, 5.917], [5.973, 2.462, 2.706]], "Si": [[1.994, 6.038, 7.026], [5.504, 3.617, 1.751], [0.289, 8.767, 0.942], [4.542, 8.724, 9.143], [7.606, 7.558, 4.483], [2.608, 0.222, 1.525], [5.651, 10.379, 0.817], [5.294, 6.004, 3.75], [7.77, 4.5, 7.593], [1.989, 7.475, 9.499], [2.47, 1.137, 4.512], [10.117, 2.504, 4.869], [2.594, 3.123, 0.902]], "Zn": [[10.543, 6.768, 3.424], [2.049, 8.774, 5.458], [9.111, 7.383, 9.667], [5.369, 6.278, 6.935], [9.179, 0.65, 10.315], [5.571, 1.598, 4.341], [8.451, 3.979, 0.402], [3.622, 4.082, 4.948], [10.507, 0.329, 6.658], [3.86, 0.936, 7.022], [1.555, 2.297, 8.862], [0.443, 5.243, 0.34], [7.163, 8.379, 7.57], [9.807, 9.705, 3.762], [5.626, 4.259, 9.49], [9.829, 7.593, 6.389]]}}, "structure_relaxed_by_dft": {"cubic_cell_side_angstrom": 10.563, "positions_angstrom": {"B": [[1.686, 4.692, 2.868], [3.426, 3.93, 7.723], [9.446, 1.75, 2.276], [10.213, 4.717, 6.491], [6.651, 1.317, 9.415], [9.794, 3.106, 8.459], [2.781, 6.74, 3.803], [6.266, 2.386, 7.18], [6.721, 9.836, 3.302], [2.146, 9.918, 8.377]], "O": [[9.23, 5.707, 10.549], [2.899, 10.543, 5.583], [2.873, 7.249, 6.468], [5.634, 9.261, 10.206], [2.287, 1.537, 0.617], [4.155, 10.415, 1.402], [10.344, 4.056, 5.245], [8.963, 8.166, 7.987], [9.789, 0.448, 2.372], [1.763, 7.584, 3.919], [10.254, 2.007, 9.106], [3.56, 9.995, 8.567], [6.749, 9.949, 1.915], [6.816, 7.563, 5.883], [9.116, 7.022, 4.642], [5.985, 1.219, 0.067], [6.964, 3.435, 6.666], [2.122, 3.47, 2.433], [9.07, 2.234, 1.023], [2.282, 0.451, 3.072], [1.499, 0.426, 7.905], [6.547, 4.117, 0.593], [2.487, 5.314, 3.843], [1.654, 9.651, 0.912], [5.806, 10.309, 4.11], [1.718, 3.896, 10.372], [3.23, 2.604, 7.987], [4.075, 7.102, 3.618], [5.017, 4.897, 2.629], [4.306, 4.776, 8.264], [1.056, 1.8, 4.899], [6.753, 5.548, 8.285], [7.82, 9.076, 3.832], [7.687, 0.578, 9.055], [5.108, 5.318, 5.225], [5.603, 1.518, 6.393], [9.734, 9.273, 10.457], [5.34, 8.066, 7.95], [0.093, 9.291, 5.548], [0.502, 5.981, 6.419], [0.643, 5.331, 2.329], [2.631, 4.527, 6.693], [3.642, 2.255, 4.612], [6.714, 6.704, 3.444], [3.527, 7.715, 9.907], [9.508, 2.611, 3.357], [8.52, 3.594, 8.76], [6.087, 2.324, 8.584], [0.97, 7.353, 0.204], [4.177, 3.356, 0.785], [8.898, 5.257, 6.749], [0.072, 3.805, 7.623], [1.499, 8.74, 8.598], [1.788, 6.128, 8.65], [10.278, 8.343, 2.349], [9.315, 1.581, 5.92], [5.986, 2.456, 2.721]], "Si": [[2.003, 6.037, 7.019], [5.512, 3.607, 1.757], [0.287, 8.771, 0.936], [4.548, 8.736, 9.156], [7.609, 7.573, 4.491], [2.606, 0.214, 1.528], [5.659, 10.391, 0.826], [5.297, 6.009, 3.75], [7.771, 4.527, 7.593], [1.989, 7.476, 9.498], [2.466, 1.142, 4.515], [10.115, 2.503, 4.866], [2.589, 3.114, 0.911]], "Zn": [[10.541, 6.77, 3.424], [2.059, 8.777, 5.457], [9.118, 7.371, 9.672], [5.353, 6.313, 6.935], [9.191, 0.642, 10.293], [5.575, 1.593, 4.354], [8.458, 3.961, 0.379], [3.621, 4.088, 4.952], [10.508, 0.323, 6.675], [3.86, 0.944, 7.027], [1.562, 2.283, 8.892], [0.444, 5.236, 0.339], [7.183, 8.383, 7.594], [9.825, 9.709, 3.756], [5.642, 4.274, 9.494], [9.834, 7.599, 6.391]]}}, "run_times": ["melt and quench on the learned potential PET-MAD-S 1.6 (with VASP's single points, to correct its pressure), 6 runs (96 to 101 atoms): 2,962 to 5,077 s each on 16 vCPUs (AMD EPYC).", "r²SCAN+rVV10 relaxation in VASP, 6 runs (96 to 101 atoms): 396 to 2,403 s each on 16 vCPUs (AMD EPYC, Intel Xeon).", "r²SCAN response to a field in VASP, 4 runs (96 to 101 atoms): 776 to 1,784 s each on 16 vCPUs (AMD EPYC, Intel Xeon).", "r²SCAN response to a field in VASP (again, by damped steps, as the Born charges had missed their sum rule) (96 atoms): 1,063 s on 16 vCPUs (Intel Xeon).", "r²SCAN+rVV10 force constants in VASP, 4 runs (96 to 101 atoms): 983 to 1,750 s each on 16 vCPUs (AMD EPYC, Intel Xeon).", "r²SCAN+rVV10 elastic constants in VASP, 6 runs (96 to 101 atoms): 1,711 to 4,990 s each on 16 vCPUs (AMD EPYC, Intel Xeon).", "HSE06 levels in VASP, 4 runs (96 to 101 atoms): 137 to 244 s each on 16 vCPUs (AMD EPYC, Intel Xeon).", "r²SCAN optical spectrum in VASP, 4 runs (96 to 101 atoms): 784 to 1,802 s each on 16 vCPUs (AMD EPYC, Intel Xeon)."]}